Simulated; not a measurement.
{"formula": "BiInTe", "space_group": "Pnma", "property": "spin–orbit splittings at the band edges", "method": {"name": "r²SCAN with spin–orbit coupling", "program": "dft", "known_error": "In our tests on 11 semiconductors with no atom heavier than tellurium, r²SCAN's split-off energies were typically 5% under the measured ones (in Carrier and Wei, arXiv:cond-mat/0403409), while its gaps are usually too narrow, and its spin splittings have had only one test against measurement (Sakano et al., arXiv:1205.3005)."}, "notes": ["The bands, and so the gap, were made self-consistent with spin–orbit coupling, with no atom moved.", "The crystal has an inversion, which with time reversal keeps every level twofold, so no band's spins are split.", "Coordinates of k are in the reciprocal axes of the conventional cell.", "The remaining notes are on the crystal's structure and ground state.", "The ground state's two gaps alone don't show whether spin–orbit coupling has inverted the bands.", "Without spin–orbit coupling, the gap in r²SCAN+rVV10 of a compound of Pb, Bi or Po can be far wider than the real one, as it is in PbTe and Bi₂Te₃.", "With spin–orbit coupling a gap in r²SCAN+rVV10 is usually too narrow, unless the bands are inverted, so it needn't be nearer the real one than the gap without."], "caution": "Some of these results are doubtful; see the notes after them.", "structure": {"cell": {"a": 17.417, "b": 4.414, "c": 5.393}, "sites": [["Bi", "4c", 0.0322, 0.25, 0.1655], ["In", "4c", 0.1699, 0.25, 0.8651], ["Te", "4c", 0.3261, 0.25, 0.0216]], "relaxed_in": "r²SCAN+rVV10", "starting_structure": "a calculated one from the Open Quantum Materials Database"}, "values": {"r²SCAN_gap_without_the_coupling_eV": 0.78, "r²SCAN_gap_with_the_coupling_eV": 0.29, "valence_top_at": "Γ", "conduction_bottom_at": "near k = (0, 0, 0.17)", "valence_spin_splitting_meV": 0, "valence_spin_splitting_coefficient_α_eV_Å": 0, "conduction_spin_splitting_meV": 0, "conduction_spin_splitting_coefficient_α_eV_Å": 0}, "ground_state": {"method": "r²SCAN+rVV10", "program": "dft", "energy_above_hull_meV_per_atom": 0, "magnetic_order": "none"}, "notes_on_the_results": {"notes": ["In so narrow a gap the coupling may have inverted the bands, which this calculation doesn't check.", "Without the coupling, neither edge is a threefold level that lies clear of the other bands, so no split-off energy is given."]}, "run_times": {"this_property": ["r²SCAN single point, 2 runs (12 atoms): 11 s (24 k-points) and 23 s (112 k-points) on 4 vCPUs (AMD EPYC).", "r²SCAN single point with band energies (12 atoms, 60 k-points, bands at 84 k-points): 13 s on 16 vCPUs (Intel Xeon).", "r²SCAN single point with band energies (12 atoms, 60 k-points, bands at 11 k-points): 18 s on 4 vCPUs (AMD EPYC).", "r²SCAN+SOC single point with band energies (12 atoms, 40 k-points, with a search for the band edges over many further k-points): 20 s on 16 vCPUs (AMD EPYC).", "Together these used 12 vCPU-minutes."]}}